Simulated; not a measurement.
{"material": "monolayer PbI₂ on Mg(0001)", "family": "contacts to monolayer semiconductors", "design": {"channel": "PbI2", "contact": "Mg", "face": null}, "system": "monolayer PbI₂ on Mg(0001)", "channel": "PbI₂", "contact": "Mg", "contact_structure": "hcp", "contact_face": "(0001)", "method": "One unstrained sheet on a slab of the contact, relaxed in r²SCAN+rVV10 by our DFT code, with 0.1 eV of Gaussian smearing, from a structure that the learned potential PET-MAD had chosen and relaxed. The Fermi level and the electrostatic potential are from r²SCAN+rVV10 single points in our DFT code. The work of separation is from r²SCAN+rVV10 single points on the whole and its two parts, in our DFT code. The free sheet's HSE06 band edges, from our DFT code, with spin–orbit shifts from HSE06 runs with and without the coupling in our DFT code, are placed by the electrostatic potential at the sheet's innermost atoms. The values are the cells' weighted mean. The check against measurements used spin–orbit shifts from r²SCAN+rVV10 in VASP, and wasn't repeated with the shifts that are used here.", "check_against_measurements": {"summary": "Against published spectra of 18 monolayers on clean conductors (such as those of Bruix et al.), hole barriers were 0.20 eV off (root mean square, and 0.64 at worst), and the change from one channel to another 0.13 eV off, while three monolayer transistors' electron barriers (Xing et al. and Liu et al.) were 0.16 to 0.63 eV under the calculated ones. The change from one contact to another is much less sure: in those spectra it was 0.23 eV off, no better than predicting no change (0.20), and in devices, mostly of thicker flakes that were calculated as one sheet, it was 0.34 eV off against 0.42, a gain that rests on one laboratory's series, with only 5 of 14 large calculated changes measured at half their size or more. One more measured contact gave no result, as its relaxation didn't settle. A later comparison, with one spectrum each of MoSSe, WSSe, PtTe₂, phosphorene, arsenene and PbI₂ (such as that of Sakano et al.), was worse: their hole barriers were 0.38 eV off (0.73 for phosphorene), and a change of channel 0.41 eV, against 0.73 for predicting none. Beyond those, only the dichalcogenides of Mo and W, PtSe₂, InSe and GaSe were compared. The other properties, the metallic compounds and most of the other contacts weren't.", "properties": {"electron barrier": {"bar": "missed, with an error of 0.23 eV in a change of contact in spectra, against 0.20 for predicting no change, though it met the bar in devices and, over all the spectra, for a change of channel", "least_change_taken_as_resolved": "0.45 eV"}, "hole barrier": {"bar": "missed, with an error of 0.23 eV in a change of contact in spectra, against 0.20 for predicting no change, though it met the bar in devices and, over all the spectra, for a change of channel", "least_change_taken_as_resolved": "0.45 eV"}}, "failed": {"a barrier's change between two contacts, against spectra": "an error in a change of 0.23 eV, against a bar of 0.40 and 0.20 for predicting no change, though it beat that against devices"}}, "limits": "This is an ideal, clean and static contact to an undoped sheet, unlike a metal that is evaporated straight onto one. The free sheet's edges are moved rigidly, which leaves out the contact's screening of the gap and the mixing of their states. Barriers read from transistors can be far lower. Only pure Fe, Co and Ni have spin, and no charge density wave is looked for, though a contact's free top layer can relax into one. The sheet can shift one thin slab's work function by up to about 0.3 eV.", "caution": "Some of these results are doubtful; see the notes after them.", "definitions": "The electron barrier is the sheet's conduction edge less the Fermi level, and the hole barrier the Fermi level less its valence edge. The spacing is between the two facing planes of atoms. The work of separation parts the two without letting either relax.", "free_sheet": {"structure": "1T", "lattice_A": [4.556, 4.556], "ionisation_energy_eV": 6.732, "electron_affinity_eV": 4.278}, "values": {"electron_barrier_eV": -0.399, "hole_barrier_eV": 2.853, "work_function_of_slab_underside_eV": 3.913, "vacuum_level_change_on_adding_sheet_eV": -0.057, "rigid_work_of_separation_J_per_m2": 0.193, "spacing_between_outer_planes_A": 3.674}, "cells": [{"contact_thickness": "4 planes", "contact_strains": [-0.012, -0.012], "area_A2": 161.77, "weight": 0.5, "values": {"electron_barrier_eV": -0.387, "hole_barrier_eV": 2.841, "work_function_of_slab_underside_eV": 3.929, "vacuum_level_change_on_adding_sheet_eV": -0.061, "rigid_work_of_separation_J_per_m2": 0.191, "spacing_between_outer_planes_A": 3.683}, "largest_force_eV_per_A": 0.003, "structure_from_learned_potential": {"cell_A": [[13.667, 0.0, 0.0], [-6.834, 11.836, 0.0], [0.0, 0.0, 29.226]], "symbols": ["I", "Pb", "I", "I", "Pb", "I", "I", "Pb", "I", "I", "Pb", "I", "I", "Pb", "I", "I", "Pb", "I", "I", "Pb", "I", "I", "Pb", "I", "I", "Pb", "I", "Mg", "Mg", "Mg", "Mg", "Mg", "Mg", "Mg", "Mg", "Mg", "Mg", "Mg", "Mg", "Mg", "Mg", "Mg", "Mg", "Mg", "Mg", "Mg", "Mg", "Mg", "Mg", "Mg", "Mg", "Mg", "Mg", "Mg", "Mg", "Mg", "Mg", "Mg", "Mg", "Mg", "Mg", "Mg", "Mg", "Mg", "Mg", "Mg", "Mg", "Mg", "Mg", "Mg", "Mg", "Mg", "Mg", "Mg", "Mg", "Mg", "Mg", "Mg", "Mg", "Mg", "Mg", "Mg", "Mg", "Mg", "Mg", "Mg", "Mg", "Mg", "Mg", "Mg", "Mg", "Mg", "Mg", "Mg", "Mg", "Mg", "Mg", "Mg", "Mg", "Mg", "Mg", "Mg", "Mg"], "positions_A": [[1.037, 11.074, 22.206], [1.036, 13.709, 20.324], [3.327, 12.396, 18.401], [-1.244, 15.011, 22.212], [-1.246, 17.652, 20.337], [1.034, 16.342, 18.407], [-3.518, 18.97, 22.221], [-3.515, 21.593, 20.33], [-1.236, 20.268, 18.407], [5.6, 11.068, 22.221], [5.588, 13.707, 20.337], [7.856, 12.375, 18.409], [3.307, 15.012, 22.222], [3.315, 17.649, 20.334], [5.6, 16.324, 18.414], [1.038, 18.957, 22.22], [1.028, 21.589, 20.334], [3.318, 20.255, 18.401], [10.156, 11.065, 22.21], [10.139, 13.7, 20.328], [12.42, 12.382, 18.387], [7.876, 15.014, 22.226], [7.871, 17.643, 20.34], [10.142, 16.329, 18.409], [5.596, 18.967, 22.219], [5.591, 21.589, 20.321], [7.89, 20.266, 18.402], [-3.957, 10.596, 14.875], [-3.6, 7.468, 14.956], [-1.083, 9.346, 14.874], [1.432, 11.207, 14.872], [-0.727, 6.234, 14.883], [1.802, 8.094, 14.958], [4.306, 9.967, 14.885], [-0.36, 3.109, 14.912], [2.147, 4.983, 14.933], [4.671, 6.842, 14.903], [7.198, 8.726, 14.905], [-0.009, -0.007, 14.929], [2.521, 1.868, 14.886], [5.042, 3.732, 14.886], [7.548, 5.614, 14.927], [5.392, 0.623, 14.985], [7.91, 2.483, 14.881], [10.426, 4.359, 14.89], [10.791, 1.25, 14.956], [-2.158, 10.798, 12.26], [-1.798, 7.683, 12.26], [0.719, 9.552, 12.26], [3.237, 11.421, 12.26], [1.079, 6.437, 12.26], [3.597, 8.306, 12.26], [6.114, 10.175, 12.26], [1.439, 3.322, 12.26], [3.956, 5.191, 12.26], [6.474, 7.06, 12.26], [-4.676, 8.929, 12.26], [1.798, 0.208, 12.26], [4.316, 2.076, 12.26], [6.834, 3.945, 12.26], [9.351, 5.814, 12.26], [7.193, 0.831, 12.26], [9.711, 2.7, 12.26], [-1.439, 4.568, 12.26], [12.588, 1.454, 12.26], [-3.956, 10.59, 9.634], [-3.597, 7.475, 9.634], [-1.079, 9.344, 9.634], [1.439, 11.213, 9.634], [-0.719, 6.23, 9.634], [1.798, 8.098, 9.634], [4.316, 9.967, 9.634], [-0.36, 3.115, 9.634], [2.158, 4.984, 9.634], [4.676, 6.852, 9.634], [7.193, 8.721, 9.634], [0.0, 0.0, 9.634], [2.518, 1.869, 9.634], [5.035, 3.738, 9.634], [7.553, 5.607, 9.634], [5.395, 0.623, 9.634], [7.913, 2.492, 9.634], [10.43, 4.361, 9.634], [10.79, 1.246, 9.634], [-2.158, 10.798, 7.0], [-1.798, 7.683, 7.0], [0.719, 9.552, 7.0], [3.237, 11.421, 7.0], [1.079, 6.437, 7.0], [3.597, 8.306, 7.0], [6.114, 10.175, 7.0], [1.439, 3.322, 7.0], [3.956, 5.191, 7.0], [6.474, 7.06, 7.0], [-4.676, 8.929, 7.0], [1.798, 0.208, 7.0], [4.316, 2.076, 7.0], [6.834, 3.945, 7.0], [9.351, 5.814, 7.0], [7.193, 0.831, 7.0], [9.711, 2.7, 7.0], [-1.439, 4.568, 7.0], [12.588, 1.454, 7.0]]}, "structure_after_dft": {"cell_A": [[13.667, 0.0, 0.0], [-6.834, 11.836, 0.0], [0.0, 0.0, 29.226]], "symbols": ["I", "Pb", "I", "I", "Pb", "I", "I", "Pb", "I", "I", "Pb", "I", "I", "Pb", "I", "I", "Pb", "I", "I", "Pb", "I", "I", "Pb", "I", "I", "Pb", "I", "Mg", "Mg", "Mg", "Mg", "Mg", "Mg", "Mg", "Mg", "Mg", "Mg", "Mg", "Mg", "Mg", "Mg", "Mg", "Mg", "Mg", "Mg", "Mg", "Mg", "Mg", "Mg", "Mg", "Mg", "Mg", "Mg", "Mg", "Mg", "Mg", "Mg", "Mg", "Mg", "Mg", "Mg", "Mg", "Mg", "Mg", "Mg", "Mg", "Mg", "Mg", "Mg", "Mg", "Mg", "Mg", "Mg", "Mg", "Mg", "Mg", "Mg", "Mg", "Mg", "Mg", "Mg", "Mg", "Mg", "Mg", "Mg", "Mg", "Mg", "Mg", "Mg", "Mg", "Mg", "Mg", "Mg", "Mg", "Mg", "Mg", "Mg", "Mg", "Mg", "Mg", "Mg", "Mg", "Mg"], "positions_A": [[1.031, 11.074, 22.312], [1.035, 13.705, 20.432], [3.325, 12.396, 18.528], [-1.247, 15.008, 22.321], [-1.245, 17.648, 20.447], [1.035, 16.347, 18.528], [-3.517, 18.972, 22.336], [-3.513, 21.591, 20.441], [-1.24, 20.273, 18.527], [5.596, 11.061, 22.337], [5.592, 13.699, 20.461], [7.851, 12.38, 18.532], [3.298, 15.009, 22.337], [3.312, 17.643, 20.455], [5.594, 16.328, 18.544], [1.03, 18.958, 22.337], [1.034, 21.585, 20.445], [3.309, 20.26, 18.525], [10.158, 11.063, 22.317], [10.142, 13.7, 20.437], [12.419, 12.388, 18.514], [7.879, 15.012, 22.341], [7.871, 17.644, 20.456], [10.14, 16.333, 18.531], [5.591, 18.973, 22.332], [5.593, 21.586, 20.427], [7.886, 20.262, 18.524], [-3.957, 10.592, 14.833], [-3.596, 7.472, 14.863], [-1.08, 9.345, 14.829], [1.438, 11.212, 14.831], [-0.72, 6.231, 14.838], [1.802, 8.098, 14.867], [4.314, 9.969, 14.834], [-0.358, 3.113, 14.842], [2.155, 4.985, 14.853], [4.674, 6.849, 14.838], [7.197, 8.722, 14.841], [-0.003, -0.003, 14.856], [2.52, 1.87, 14.833], [5.039, 3.737, 14.836], [7.551, 5.61, 14.856], [5.394, 0.623, 14.879], [7.913, 2.489, 14.832], [10.43, 4.36, 14.836], [10.792, 1.248, 14.864], [-2.158, 10.798, 12.214], [-1.798, 7.683, 12.214], [0.719, 9.552, 12.214], [3.237, 11.421, 12.214], [1.079, 6.437, 12.214], [3.597, 8.306, 12.214], [6.114, 10.175, 12.214], [1.439, 3.322, 12.214], [3.956, 5.191, 12.214], [6.474, 7.06, 12.214], [-4.676, 8.929, 12.214], [1.798, 0.208, 12.214], [4.316, 2.076, 12.214], [6.834, 3.945, 12.214], [9.351, 5.814, 12.214], [7.193, 0.831, 12.214], [9.711, 2.7, 12.214], [-1.439, 4.568, 12.214], [12.588, 1.454, 12.214], [-3.956, 10.59, 9.602], [-3.597, 7.475, 9.602], [-1.079, 9.344, 9.602], [1.439, 11.213, 9.602], [-0.719, 6.23, 9.602], [1.798, 8.098, 9.602], [4.316, 9.967, 9.602], [-0.36, 3.115, 9.602], [2.158, 4.984, 9.602], [4.676, 6.852, 9.602], [7.193, 8.721, 9.602], [0.0, 0.0, 9.602], [2.518, 1.869, 9.602], [5.035, 3.738, 9.602], [7.553, 5.607, 9.602], [5.395, 0.623, 9.602], [7.913, 2.492, 9.602], [10.43, 4.361, 9.602], [10.79, 1.246, 9.602], [-2.158, 10.798, 6.974], [-1.798, 7.683, 6.974], [0.719, 9.552, 6.974], [3.237, 11.421, 6.974], [1.079, 6.437, 6.974], [3.597, 8.306, 6.974], [6.114, 10.175, 6.974], [1.439, 3.322, 6.974], [3.956, 5.191, 6.974], [6.474, 7.06, 6.974], [-4.676, 8.929, 6.974], [1.798, 0.208, 6.974], [4.316, 2.076, 6.974], [6.834, 3.945, 6.974], [9.351, 5.814, 6.974], [7.193, 0.831, 6.974], [9.711, 2.7, 6.974], [-1.439, 4.568, 6.974], [12.588, 1.454, 6.974]]}}, {"contact_thickness": "5 planes", "contact_strains": [-0.012, -0.012], "area_A2": 161.77, "weight": 0.5, "values": {"electron_barrier_eV": -0.412, "hole_barrier_eV": 2.866, "work_function_of_slab_underside_eV": 3.896, "vacuum_level_change_on_adding_sheet_eV": -0.052, "rigid_work_of_separation_J_per_m2": 0.196, "spacing_between_outer_planes_A": 3.666}, "largest_force_eV_per_A": 0.003, "structure_from_learned_potential": {"cell_A": [[13.667, 0.0, 0.0], [-6.834, 11.836, 0.0], [0.0, 0.0, 31.835]], "symbols": ["I", "Pb", "I", "I", "Pb", "I", "I", "Pb", "I", "I", "Pb", "I", "I", "Pb", "I", "I", "Pb", "I", "I", "Pb", "I", "I", "Pb", "I", "I", "Pb", "I", "Mg", "Mg", "Mg", "Mg", "Mg", "Mg", "Mg", "Mg", "Mg", "Mg", "Mg", "Mg", "Mg", "Mg", "Mg", "Mg", "Mg", "Mg", "Mg", "Mg", "Mg", "Mg", "Mg", "Mg", "Mg", "Mg", "Mg", "Mg", "Mg", "Mg", "Mg", "Mg", "Mg", "Mg", "Mg", "Mg", "Mg", "Mg", "Mg", "Mg", "Mg", "Mg", "Mg", "Mg", "Mg", "Mg", "Mg", "Mg", "Mg", "Mg", "Mg", "Mg", "Mg", "Mg", "Mg", "Mg", "Mg", "Mg", "Mg", "Mg", "Mg", "Mg", "Mg", "Mg", "Mg", "Mg", "Mg", "Mg", "Mg", "Mg", "Mg", "Mg", "Mg", "Mg", "Mg", "Mg", "Mg", "Mg", "Mg", "Mg", "Mg", "Mg", "Mg", "Mg", "Mg", "Mg", "Mg", "Mg", "Mg", "Mg", "Mg", "Mg", "Mg", "Mg", "Mg"], "positions_A": [[1.033, 11.075, 24.809], [1.032, 13.709, 22.931], [3.325, 12.398, 21.015], [-1.248, 15.008, 24.818], [-1.249, 17.651, 22.95], [1.03, 16.345, 21.022], [-3.52, 18.974, 24.832], [-3.516, 21.594, 22.94], [-1.239, 20.268, 21.022], [5.598, 11.066, 24.83], [5.585, 13.706, 22.95], [7.851, 12.373, 21.024], [3.3, 15.01, 24.83], [3.312, 17.647, 22.945], [5.599, 16.324, 21.031], [1.035, 18.955, 24.83], [1.026, 21.586, 22.945], [3.315, 20.253, 21.014], [10.156, 11.062, 24.815], [10.136, 13.698, 22.937], [12.415, 12.383, 20.999], [7.876, 15.012, 24.835], [7.869, 17.643, 22.954], [10.138, 16.329, 21.026], [5.592, 18.971, 24.826], [5.59, 21.588, 22.927], [7.89, 20.264, 21.016], [-3.957, 10.596, 17.479], [-3.6, 7.469, 17.563], [-1.083, 9.346, 17.477], [1.432, 11.206, 17.476], [-0.727, 6.234, 17.485], [1.802, 8.093, 17.564], [4.306, 9.966, 17.488], [-0.36, 3.109, 17.517], [2.147, 4.983, 17.537], [4.67, 6.842, 17.507], [7.199, 8.725, 17.508], [-0.01, -0.007, 17.533], [2.521, 1.868, 17.49], [5.042, 3.732, 17.489], [7.548, 5.614, 17.53], [5.392, 0.623, 17.594], [7.911, 2.483, 17.484], [10.426, 4.359, 17.495], [10.792, 1.25, 17.563], [-2.158, 10.798, 14.868], [-1.798, 7.683, 14.868], [0.719, 9.552, 14.868], [3.237, 11.421, 14.868], [1.079, 6.437, 14.868], [3.597, 8.306, 14.868], [6.114, 10.175, 14.868], [1.439, 3.322, 14.868], [3.956, 5.191, 14.868], [6.474, 7.06, 14.868], [-4.676, 8.929, 14.868], [1.798, 0.208, 14.868], [4.316, 2.076, 14.868], [6.834, 3.945, 14.868], [9.351, 5.814, 14.868], [7.193, 0.831, 14.868], [9.711, 2.7, 14.868], [-1.439, 4.568, 14.868], [12.588, 1.454, 14.868], [-3.956, 10.59, 12.25], [-3.597, 7.475, 12.25], [-1.079, 9.344, 12.25], [1.439, 11.213, 12.25], [-0.719, 6.23, 12.25], [1.798, 8.098, 12.25], [4.316, 9.967, 12.25], [-0.36, 3.115, 12.25], [2.158, 4.984, 12.25], [4.676, 6.852, 12.25], [7.193, 8.721, 12.25], [0.0, 0.0, 12.25], [2.518, 1.869, 12.25], [5.035, 3.738, 12.25], [7.553, 5.607, 12.25], [5.395, 0.623, 12.25], [7.913, 2.492, 12.25], [10.43, 4.361, 12.25], [10.79, 1.246, 12.25], [-2.158, 10.798, 9.632], [-1.798, 7.683, 9.632], [0.719, 9.552, 9.632], [3.237, 11.421, 9.632], [1.079, 6.437, 9.632], [3.597, 8.306, 9.632], [6.114, 10.175, 9.632], [1.439, 3.322, 9.632], [3.956, 5.191, 9.632], [6.474, 7.06, 9.632], [-4.676, 8.929, 9.632], [1.798, 0.208, 9.632], [4.316, 2.076, 9.632], [6.834, 3.945, 9.632], [9.351, 5.814, 9.632], [7.193, 0.831, 9.632], [9.711, 2.7, 9.632], [-1.439, 4.568, 9.632], [12.588, 1.454, 9.632], [-3.956, 10.59, 7.0], [-3.597, 7.475, 7.0], [-1.079, 9.344, 7.0], [1.439, 11.213, 7.0], [-0.719, 6.23, 7.0], [1.798, 8.098, 7.0], [4.316, 9.967, 7.0], [-0.36, 3.115, 7.0], [2.158, 4.984, 7.0], [4.676, 6.852, 7.0], [7.193, 8.721, 7.0], [0.0, 0.0, 7.0], [2.518, 1.869, 7.0], [5.035, 3.738, 7.0], [7.553, 5.607, 7.0], [5.395, 0.623, 7.0], [7.913, 2.492, 7.0], [10.43, 4.361, 7.0], [10.79, 1.246, 7.0]]}, "structure_after_dft": {"cell_A": [[13.667, 0.0, 0.0], [-6.834, 11.836, 0.0], [0.0, 0.0, 31.835]], "symbols": ["I", "Pb", "I", "I", "Pb", "I", "I", "Pb", "I", "I", "Pb", "I", "I", "Pb", "I", "I", "Pb", "I", "I", "Pb", "I", "I", "Pb", "I", "I", "Pb", "I", "Mg", "Mg", "Mg", "Mg", "Mg", "Mg", "Mg", "Mg", "Mg", "Mg", "Mg", "Mg", "Mg", "Mg", "Mg", "Mg", "Mg", "Mg", "Mg", "Mg", "Mg", "Mg", "Mg", "Mg", "Mg", "Mg", "Mg", "Mg", "Mg", "Mg", "Mg", "Mg", "Mg", "Mg", "Mg", "Mg", "Mg", "Mg", "Mg", "Mg", "Mg", "Mg", "Mg", "Mg", "Mg", "Mg", "Mg", "Mg", "Mg", "Mg", "Mg", "Mg", "Mg", "Mg", "Mg", "Mg", "Mg", "Mg", "Mg", "Mg", "Mg", "Mg", "Mg", "Mg", "Mg", "Mg", "Mg", "Mg", "Mg", "Mg", "Mg", "Mg", "Mg", "Mg", "Mg", "Mg", "Mg", "Mg", "Mg", "Mg", "Mg", "Mg", "Mg", "Mg", "Mg", "Mg", "Mg", "Mg", "Mg", "Mg", "Mg", "Mg", "Mg", "Mg", "Mg"], "positions_A": [[1.029, 11.074, 24.894], [1.034, 13.705, 23.014], [3.322, 12.396, 21.109], [-1.249, 15.009, 24.904], [-1.246, 17.648, 23.029], [1.033, 16.347, 21.109], [-3.519, 18.972, 24.918], [-3.516, 21.59, 23.023], [-1.242, 20.273, 21.108], [5.594, 11.062, 24.918], [5.59, 13.699, 23.04], [7.85, 12.379, 21.113], [3.297, 15.009, 24.918], [3.31, 17.643, 23.036], [5.592, 16.328, 21.125], [1.029, 18.958, 24.919], [1.032, 21.585, 23.027], [3.307, 20.26, 21.106], [10.156, 11.063, 24.899], [10.14, 13.7, 23.02], [12.416, 12.388, 21.096], [7.876, 15.012, 24.922], [7.869, 17.644, 23.038], [10.138, 16.333, 21.112], [5.589, 18.973, 24.914], [5.591, 21.585, 23.008], [7.884, 20.262, 21.106], [-3.957, 10.592, 17.43], [-3.596, 7.472, 17.461], [-1.08, 9.345, 17.427], [1.438, 11.212, 17.429], [-0.72, 6.232, 17.437], [1.802, 8.098, 17.465], [4.314, 9.969, 17.432], [-0.358, 3.113, 17.441], [2.155, 4.984, 17.451], [4.674, 6.849, 17.435], [7.197, 8.722, 17.439], [-0.003, -0.003, 17.455], [2.519, 1.87, 17.431], [5.039, 3.737, 17.434], [7.551, 5.61, 17.455], [5.394, 0.623, 17.477], [7.913, 2.49, 17.43], [10.43, 4.36, 17.434], [10.792, 1.249, 17.462], [-2.158, 10.798, 14.824], [-1.798, 7.683, 14.824], [0.719, 9.552, 14.824], [3.237, 11.421, 14.824], [1.079, 6.437, 14.824], [3.597, 8.306, 14.824], [6.114, 10.175, 14.824], [1.439, 3.322, 14.824], [3.956, 5.191, 14.824], [6.474, 7.06, 14.824], [-4.676, 8.929, 14.824], [1.798, 0.208, 14.824], [4.316, 2.076, 14.824], [6.834, 3.945, 14.824], [9.351, 5.814, 14.824], [7.193, 0.831, 14.824], [9.711, 2.7, 14.824], [-1.439, 4.568, 14.824], [12.588, 1.454, 14.824], [-3.956, 10.59, 12.225], [-3.597, 7.475, 12.225], [-1.079, 9.344, 12.225], [1.439, 11.213, 12.225], [-0.719, 6.23, 12.225], [1.798, 8.098, 12.225], [4.316, 9.967, 12.225], [-0.36, 3.115, 12.225], [2.158, 4.984, 12.225], [4.676, 6.852, 12.225], [7.193, 8.721, 12.225], [0.0, 0.0, 12.225], [2.518, 1.869, 12.225], [5.035, 3.738, 12.225], [7.553, 5.607, 12.225], [5.395, 0.623, 12.225], [7.913, 2.492, 12.225], [10.43, 4.361, 12.225], [10.79, 1.246, 12.225], [-2.158, 10.798, 9.629], [-1.798, 7.683, 9.629], [0.719, 9.552, 9.629], [3.237, 11.421, 9.629], [1.079, 6.437, 9.629], [3.597, 8.306, 9.629], [6.114, 10.175, 9.629], [1.439, 3.322, 9.629], [3.956, 5.191, 9.629], [6.474, 7.06, 9.629], [-4.676, 8.929, 9.629], [1.798, 0.208, 9.629], [4.316, 2.076, 9.629], [6.834, 3.945, 9.629], [9.351, 5.814, 9.629], [7.193, 0.831, 9.629], [9.711, 2.7, 9.629], [-1.439, 4.568, 9.629], [12.588, 1.454, 9.629], [-3.956, 10.59, 7.015], [-3.597, 7.475, 7.015], [-1.079, 9.344, 7.015], [1.439, 11.213, 7.015], [-0.719, 6.23, 7.015], [1.798, 8.098, 7.015], [4.316, 9.967, 7.015], [-0.36, 3.115, 7.015], [2.158, 4.984, 7.015], [4.676, 6.852, 7.015], [7.193, 8.721, 7.015], [0.0, 0.0, 7.015], [2.518, 1.869, 7.015], [5.035, 3.738, 7.015], [7.553, 5.607, 7.015], [5.395, 0.623, 7.015], [7.913, 2.492, 7.015], [10.43, 4.361, 7.015], [10.79, 1.246, 7.015]]}}], "notes_on_the_results": {"notes": ["a negative electron barrier means that there is none, and its size is overstated, by up to 0.62 eV, since in the slab's own method, which has no spin–orbit coupling, that band begins to fill so much later"]}, "run_times": ["starting structure from the learned potential PET-MAD, 2 runs (103 to 122 atoms): 24 to 33 s each on 16 vCPUs (Intel Xeon).", "r²SCAN+rVV10 relaxation in our DFT code, 2 runs (103 to 122 atoms): 381 to 489 s each on 60 vCPUs (AMD EPYC).", "r²SCAN+rVV10 single point in our DFT code, 2 runs (103 to 122 atoms): 202 to 325 s each on 60 vCPUs (AMD EPYC).", "r²SCAN+rVV10 single points on the whole and its two parts in our DFT code, 2 runs (103 to 122 atoms): 145 to 241 s each on 60 vCPUs (AMD EPYC, Intel Xeon).", "HSE06 run on the free sheet of PbI₂ for its spin–orbit shifts, without the coupling, started from r²SCAN, in our DFT code (3 atoms): 760 s on 16 vCPUs (Intel Xeon).", "HSE06 run on the free sheet of PbI₂ for its spin–orbit shifts, with the coupling, started from r²SCAN, in our DFT code (3 atoms): 3,174 s on 16 vCPUs (Intel Xeon)."]}